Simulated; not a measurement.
{"formula": "Ce2(CN2)NCl", "space_group": "Cmmm", "property": "band gap and magnetic moments under pressure", "method": {"name": "r²SCAN, from cells of slightly less and more volume with the shape and atoms relaxed, at 0 K", "program": "dft", "known_error": "In our tests of r²SCAN on nine mostly stiff crystals without moments, the gap's dE/d ln V was on average 1.0 eV from the measured one and its dE/dP 7 meV per GPa, though a soft crystal's error per GPa can be many times that, and those tests say nothing of a magnet's slopes."}, "notes": ["The remaining notes are on the crystal's structure and ground state.", "r²SCAN leaves the 4f electron of trivalent Ce at the Fermi level, which can make an insulator a metal. A partly filled 4f shell has several states in r²SCAN, and a calculation can end in one that is up to 0.1 eV per atom above the lowest.", "Beside the open 4f shell of trivalent Ce, Eu or Yb, the gap in r²SCAN usually opens at the 4f levels, and was 4 to 8 times too narrow in our tests on five oxides.", "r²SCAN can choose the wrong magnetic order, or give one to a crystal that really has none."], "caution": "Some of these results are doubtful; see the notes after them.", "values": {"gap_slope_with_pressure_meV_per_GPa": -21.9, "gap_slope_with_log_volume_eV": 1.69, "least_direct_gap_slope_with_log_volume_eV": 1.39, "log_moment_slope_with_log_volume": 0.15, "hydrostatic_bulk_modulus_GPa": 77.3}, "structure": {"cell": {"a": 9.445, "b": 13.356, "c": 3.887}, "sites": [["Ce", "4g", 0.2101, 0, 0], ["Ce", "4j", 0, 0.3649, 0.5], ["C", "4e", 0.25, 0.25, 0], ["N", "4h", 0.3438, 0, 0.5], ["N", "8p", 0.173, 0.3238, 0], ["Cl", "4j", 0, 0.1232, 0.5]], "relaxed_in": "r²SCAN", "starting_structure": "a measured one from the Crystallography Open Database"}, "ground_state": {"method": "r²SCAN", "program": "dft", "energy_above_hull_meV_per_atom": 0, "band_gap_eV": 0.33, "magnetic_order": "ferromagnetic", "kind_of_order_is_decided_in_this_method": false}, "notes_on_the_results": {"notes": ["With 1% less and more volume (steps of 0.01 in ln V), and the shape and atoms relaxed, in the same magnetic order, the pressure changes by +0.78 and −0.77 GPa, which is a bulk modulus of 77.3 GPa. Each 1% of volume changes a by 0.43%, b by 0.24% and c by 0.33%.", "The r²SCAN gap changes by −16 meV when squeezed and by +18 meV when stretched, so dE/d ln V is 1.69 eV and dE/dP is −21.9 meV per GPa.", "The least direct gap changes by −14 meV when squeezed and by +14 meV when stretched, so its dE/d ln V is 1.39 eV and its dE/dP is −17.9 meV per GPa.", "The integral of the spin density's size, which is 0.31 μB per atom, changes by −0.11% when squeezed and by +0.20% when stretched, so d ln m/d ln V is 0.15. The net moment doesn't change.", "Its elastic constants didn't settle whether the structure is mechanically stable, and these results are for it with its symmetry kept.", "The remaining notes are on the crystal's structure and ground state.", "The magnetic order is undecided, since an order that lay near or below parallel spins in rougher runs has no final run on this structure.", "A distortion to a lower symmetry shifts atoms by up to 0.02 Å, which is averaged out in the structure that is given."]}, "run_times": {"this_property": ["r²SCAN relaxation in a fixed cell, with its SCF unconverged, 9 runs (28 atoms, 100 k-points, spin-polarised): 6.3 to 9.8 min each on 16 vCPUs (AMD EPYC), summing to 74 min.", "r²SCAN relaxation in a fixed cell, 9 runs (28 atoms, 100 k-points, spin-polarised): from 22 min (6 steps) to 52 min (9 steps) on 32 vCPUs (AMD EPYC), summing to 4.5 h.", "r²SCAN single point, 3 runs (14 atoms, 150 k-points, spin-polarised): 90 s to 1.7 min each on 16 vCPUs (AMD EPYC), summing to 4.9 min.", "r²SCAN single point with band energies, 3 runs (14 atoms, 150 k-points, bands at 44 k-points, spin-polarised): 69 s to 2.1 min each on 16 vCPUs (AMD EPYC), summing to 4.7 min.", "Together these used 167 vCPU-hours."]}}